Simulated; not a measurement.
{"formula": "Ni2VGa", "space_group": "P4/mmm", "property": "magnetic ground state among collinear orders", "method": {"name": "r²SCAN", "program": "dft", "known_error": "On metals of V to Ni other than oxides and halides in our tests, it told rightly whether a magnet has a net moment or is an antiferromagnet in 82 of 96, made strong magnets' net moments 14% too large on average, and gave moments to 13 of 22 that have no magnetic order. Its competing phases and elements may have used any of our builds. Put on one zero, their energies agreed within 0.13 meV per atom in nine of ten, but about one magnetic run in fifty ended in another state."}, "notes": ["The moments are spins alone, and a site's is that within a sphere whose radius is about 0.4 of its atom's shortest bond.", "The polarisation is averaged over about 0.1 eV.", "Moments that are too large can reverse the polarisation's sign, as they do in iron.", "In our tests r²SCAN made most magnetic metals' net moments too large, a few by over half. A weak moment can be several times too large, and even a large one may not be real."], "caution": "Some of these results are doubtful; see the notes after them.", "values": {"magnetic_order": "ferromagnetic", "kind_of_order_is_decided_in_this_method": true, "net_moment_μB_per_formula_unit": 2.22, "magnetisation_T": 0.54, "site_moments_μB": {"Ni": 0.44, "V": 1.22}, "spin_polarisation_at_fermi_level_percent": 30, "list_of_orders": [{"order": "parallel spins", "energy_meV_per_magnetic_atom": 0}, {"order": "spins opposed in none of the V–V pairs at 2.70 Å, all of the Ni–Ni pairs at 3.18 Å and all of the V–V pairs at 6.59 Å", "energy_meV_per_magnetic_atom": 17.3}, {"order": "spins opposed in all of the V–V pairs at 2.70 Å and none at 6.59 Å (no moment on Ni)", "energy_meV_per_magnetic_atom": 38}]}, "structure": {"cell": {"a": 2.703, "c": 6.59}, "sites": [["Ni", "2g", 0, 0, 0.2588], ["V", "1c", 0.5, 0.5, 0], ["Ga", "1d", 0.5, 0.5, 0.5]], "relaxed_in": "r²SCAN", "starting_structure": "a calculated one from the Alexandria database"}, "ground_state": {"method": "r²SCAN", "program": "dft", "energy_above_hull_meV_per_atom": 55}, "notes_on_the_results": {"notes": ["By their coarse meshes of k-points, the list's energies can be several meV off.", "Another structure of this formula, one built by analogy with a form of Ni₂MnGa, in space group I4/mmm, lies 44 meV per atom below the crystal.", "Another structure of this formula, a measured one (COD 1522462) in space group Fm-3m, lies 40 meV per atom below the crystal.", "This is the lowest state found from 14 collinear starts. The list's distances and energies, per V, are from rougher runs with fewer k-points, on the structure relaxed from parallel spins. With the two compared states relaxed and with the full k-points, the best other state lies 17.4 meV per V higher. The list leaves out further states, from +42 up."]}}